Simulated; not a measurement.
{"formula": "Sr2ZrF8", "space_group": "I-42m", "property": "electric field gradients and quadrupole couplings", "method": {"name": "r²SCAN", "program": "dft", "known_error": "In our tests on 74 crystals, 83 quadrupole couplings of various elements lay typically 10% from the measured ones, and within 25% four times in five, though small ones can be far off."}, "notes": ["The gradients are for atoms at rest. Vzz is the tensor's principal value of largest size. A coupling is the size of eQVzz/h, for the isotope's tabulated quadrupole moment Q (Stone, IAEA, INDC(NDS)-0833, 2021). A site's number counts its element's sites in the structure's order.", "The remaining notes are on the crystal's structure and ground state.", "The gap of a halide in r²SCAN is typically 25 to 35% too narrow, by our tests."], "structure": {"cell": {"a": 5.42, "c": 11.668}, "sites": [["Sr", "4e", 0, 0, 0.3318], ["Zr", "2a", 0, 0, 0], ["F", "8i", 0.1708, 0.1708, 0.1572], ["F", "8i", 0.2473, 0.2473, 0.4493]], "relaxed_in": "r²SCAN", "starting_structure": "a calculated one, made by putting other elements into a structure from the Materials Project or the Crystallography Open Database and relaxing it with the learned potential PET-OMat"}, "values": {"sites": {"Sr": {"Vzz_1e21_V_per_m2": 4.43, "asymmetry": 0.03, "Vzz_axis": "at right angles to c (towards a neighbouring F)", "isotope": "87Sr", "quadrupole_coupling_size_MHz": 32.7, "highest_NQR_line_MHz": 5.45}, "Zr": {"Vzz_1e21_V_per_m2": 8.79, "asymmetry": 0.0, "isotope": "91Zr", "quadrupole_coupling_size_MHz": 37.4, "highest_NQR_line_MHz": 11.2}, "F1": {"Vzz_1e21_V_per_m2": 5.61, "asymmetry": 0.14}, "F2": {"Vzz_1e21_V_per_m2": 5.28, "asymmetry": 0.23}}}, "ground_state": {"method": "r²SCAN", "program": "dft", "energy_above_hull_meV_per_atom": 62, "magnetic_order": "none"}, "notes_on_the_results": {"notes": ["Among the atoms of Sr, Vzz lies along 2 different directions."]}, "run_times": {"this_property": ["r²SCAN single point with electric field gradients (11 atoms, 245 k-points): 10 s on 4 vCPUs (AMD EPYC)."]}}